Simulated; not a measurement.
{"formula": "MoMn2GaN", "space_group": "P4/mmm", "property": "magnetocrystalline anisotropy and orbital moments", "method": {"name": "r²SCAN with spin–orbit coupling, in the projected form, by second variation, summed by tetrahedra, without the spins' canting", "program": "dft", "known_error": "On 20 ferromagnetic metals in our tests, given their measured structures and orders, it had the measured easy direction for 16 and the anisotropy constant within a factor of two for 10, but another order can reverse its sign. r²SCAN has no unique form for spins that can tilt. On 60 random magnets with small cells, in the DFT code but with smearing, older PAW data and coarser k-meshes, the spin–orbit part in its multicollinear form, which we trust less, differed from the projected form's by a median of 21%, and had the other sign for 6."}, "notes": ["In the calculated order, spins are opposed in half of the Mn–Mn pairs at 2.78 Å and in all at 3.93 Å. The real crystal's pattern can be another.", "The anisotropy is for 0 K, and includes the dipolar energy. We haven't tested the orbital moments against measurements.", "The remaining notes are on the crystal's structure and ground state.", "r²SCAN can give a metal moments that are too large, or that the real one lacks, and can choose the wrong order."], "caution": "Some of these results are doubtful; see the notes after them.", "values": {"anisotropy_constant_MJ_per_m3": 0.26, "anisotropy_energy_meV_per_magnetic_atom": 0.052, "easy_axis": "c", "hard_axis": "[1 −1 0]", "direction_is_clear_of_the_k_point_error": true, "orbital_moments_μB": {"spins along c": {"Mn": 0.021}, "spins along [110]": {"Mn": 0.027}}}, "structure": {"cell": {"a": 3.93, "c": 4.1}, "sites": [["Mo", "1a", 0, 0, 0], ["Mn", "2e", 0, 0.5, 0.5], ["Ga", "1c", 0.5, 0.5, 0], ["N", "1b", 0, 0, 0.5]], "relaxed_in": "r²SCAN", "starting_structure": "a calculated one from the Alexandria database"}, "ground_state": {"method": "r²SCAN", "program": "dft", "energy_above_hull_meV_per_atom": 19, "magnetic_order": "antiferromagnetic"}, "notes_on_the_results": {"notes": ["Spin–orbit coupling is added to the collinear state by second variation. In r²SCAN the spin moments within atomic spheres are Mn ±2.93 μB.", "The easiest direction is c. Spins along [110] cost 0.052 meV per magnetic atom more, and along [1 −1 0], the hardest, 0.198. The barrier between the first two is K = 0.262 MJ/m³, to within about 0.014 from the k-points and how they are summed. The order has less symmetry than the crystal, and these directions are for one of its domains.", "In meV per magnetic atom, the energy along [110] less that along c is made of −0.015 from spin–orbit coupling in second variation with smearing, +0.001 from removing the smearing and +0.066 from the dipolar fields between the atoms (without a sample's shape). Half the change in each element's spin–orbit energy is Mo −0.061, Mn +0.057, Ga −0.004, N +0.000. That splits what two elements cause together equally between them, and would add up to the first part if second order were exact.", "Orbital moments are means over a site's atoms, projected on orthogonalised (Löwdin) atomic orbitals, in second variation, and positive where parallel to the atom's spin.", "The elements' parts nearly cancel, so second variation may be far off a self-consistent result.", "The dipolar part is summed over the spin density of the run without spin–orbit coupling. It leaves out each atom's field on itself, taking an atom to be all the points that lie nearest to it. With touching spheres as the atoms, it would be +0.072 meV per magnetic atom, in place of +0.066.", "In its projected form, r²SCAN sees the spin density only along the direction that is being tested, so a tilt of the spins away from that direction has no exchange field. Symmetry lets the spins cant when they lie along some of these directions. The projected form leaves out the energy of that canting, which can exceed the whole anisotropy, and reverse its sign.", "The finest k-mesh has 2,744 points. The directions' energies are summed on it by tetrahedra, which have no smearing but converge more slowly with the k-mesh. The density, the spin and orbital moments and the elements' shares have a Gaussian smearing of 0.1 eV. The PAW data and the cutoff, of 561 eV, are the defaults of the DFT code.", "The remaining notes are on the crystal's structure and ground state.", "In its magnetic order, a distortion strains the crystal by up to 0.3%, which is averaged out in the structure that is given."]}, "run_times": {"this_property": ["r²SCAN single point (10 atoms, 7×7×7 k-mesh, spin-polarised): 51 s on 4 vCPUs (Intel Xeon).", "NumPy and SciPy, dipolar sum over the spin density: 6 s on 4 vCPUs (Intel Xeon).", "r²SCAN single point with force-theorem magnetic anisotropy, continued from the converged state (10 atoms, 7×7×7 k-mesh, 14×14×14 k-mesh for the non-self-consistent bands, spin-polarised): 7.5 min on 4 vCPUs (Intel Xeon).", "Together these used 34 vCPU-minutes."]}}